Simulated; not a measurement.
{"formula": "Cu3Ag", "space_group": "C2/m", "property": "electric field gradients and quadrupole couplings", "method": {"name": "r²SCAN", "program": "dft", "known_error": "In our tests on 74 crystals, 83 quadrupole couplings of various elements lay typically 10% from the measured ones, and within 25% four times in five, though small ones can be far off."}, "caution": "Some of these results are doubtful; see the notes after them.", "values": {"sites": null}, "structure": {"cell": {"a": 8.396, "b": 3.672, "c": 7.446, "beta": 115.26}, "sites": [["Cu", "4i", 0.1241, 0, 0.1694], ["Cu", "4i", 0.1327, 0, 0.7128], ["Cu", "4i", 0.3727, 0, 0.0554], ["Ag", "4i", 0.3806, 0, 0.5748]], "relaxed_in": "r²SCAN", "starting_structure": "a calculated one from the Open Quantum Materials Database"}, "ground_state": {"method": "r²SCAN", "program": "dft", "energy_above_hull_meV_per_atom": 86, "magnetic_order": "none"}, "notes_on_the_results": {"notes": ["The gradients are for atoms at rest. Vzz is the tensor's principal value of largest size, in 10²¹ V/m², and η its asymmetry. C_Q is the size of eQVzz/h, for ⁶³Cu, which has spin 3/2 and Q = −220 mb (Stone, IAEA, INDC(NDS)-0833, 2021). A site's number counts its element's sites in the structure's order. None is given as a value, since a gradient at Cu didn't settle.", "At Cu1, Vzz = +0.30 at 20° to its shortest bond (to Cu) and η = 0.69, so ⁶³Cu has C_Q = 1.60 MHz and its NQR line at 0.859 MHz. A coarser mesh of k-points changes it by 22%.", "The gradient at Cu2 didn't settle, since its Vzz of about +0.27 changes by 0.09 on a coarser mesh of k-points.", "The gradient at Cu3 didn't settle, since its Vzz of about +0.23 changes by 0.06 on a coarser mesh of k-points.", "By Löwdin's projections, Cu1's d orbitals hold 9.82 electrons, and dxy + dx²−y² − (dxz + dyz)/2 − dz² is 0.00, with z along the axis of Vzz. These counts move charge from anions to cations, so they compare only between sites with like neighbours, and to about 0.03 electron. A positive imbalance makes Vzz more positive, but uneven p orbitals, which aren't counted, often outweigh it.", "Vzz at other sites: Ag +1.14.", "At another element's site that isn't called unsure, a coarser mesh of k-points may change the gradient by up to a quarter, or by 0.04 × 10²¹ V/m² where it is small.", "The remaining notes are on the crystal's structure and ground state.", "Another structure of this formula, one from OQMD in space group P4/nmm, lies 29 meV per atom below the crystal."]}, "run_times": {"this_property": ["r²SCAN single point with electric field gradients, 2 runs (8 atoms): 24 s (1,944 k-points) and 50 s (3,888 k-points) on 16 vCPUs (AMD EPYC).", "r²SCAN single point (8 atoms, 980 k-points): 22 s on 16 vCPUs (AMD EPYC).", "Together these used 26 vCPU-minutes."]}}